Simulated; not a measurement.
{"formula": "La8IrAg2", "space_group": "C2/m", "property": "relaxed structure and formation energy", "method": {"name": "r²SCAN", "program": "dft", "known_error": "On alloys and other crystals with few anions or none in our tests, it missed measured formation enthalpies by 0.05 eV per atom and volumes by 1.5% on average. Its competing phases and elements may have used any of our builds. Put on one zero, their energies agreed within 0.13 meV per atom in nine of ten, but about one magnetic run in fifty ended in another state."}, "notes": ["The values with spin–orbit coupling rest on a further run, with no atom moved and the spins started along c. All the others leave it out.", "The hull is built from a list of measured and predicted phases of these elements, in the same method. Most of those were relaxed by a learned potential and then loosely by DFT, which in a few left the potential's cell as it was.", "In our tests the cohesive energies of 22 transition metals missed by 0.4 eV per atom on average, and a compound carries its elements' errors in proportion.", "The states at the Fermi level are averaged over about 0.1 eV.", "A label such as La1 counts that element's sites, in the structure's order.", "The formation energy is relative to double hcp La, fcc Ir and fcc Ag.", "Our list of phases has no other structure of this formula, so none was compared."], "caution": "Some of these results are doubtful; see the notes after them.", "values": {"formation_energy_eV_per_atom": -0.26, "energy_above_hull_meV_per_atom": 44, "cohesive_energy_eV_per_atom": 4.29, "band_gap_eV": 0.0, "states_at_fermi_level_per_eV_per_atom": 1.04, "unenhanced_sommerfeld_coefficient_mJ_per_K2_per_mol_of_atoms": 2.45, "density_g_per_cm3": 7.21, "volume_Å3_per_atom": 31.81, "magnetic_order": "ferromagnetic", "kind_of_order_is_decided_in_this_method": false, "net_moment_μB_per_formula_unit": 0.77, "formation_energy_with_spin_orbit_eV_per_atom": -0.256, "band_gap_with_spin_orbit_eV": 0.0, "states_at_fermi_level_with_spin_orbit_per_eV_per_atom": 1.04, "dimensions_of_bonding": 3, "is_polar": false, "nearest_neighbours_Å": {"La–Ir": 2.75, "La–Ag": 3.15, "La–La": 3.44}, "neighbours": {"La1": "10 La at 3.50 to 4.03 Å, 2 Ag at 3.62 Å and 1 Ir at 3.85 Å", "La2": "1 Ir at 2.75 Å, 3 Ag (2 at 3.23 and 1 at 3.64 Å) and 7 La at 3.67 to 4.03 Å", "La3": "3 Ag (1 at 3.15 and 2 at 3.20 Å) and 8 La at 3.55 to 3.87 Å", "La4": "2 Ir at 3.03 Å, 1 Ag at 3.26 Å and 7 La at 3.44 to 3.87 Å", "Ir": "8 La (2 at 2.75, 4 at 3.03 and 2 at 3.85 Å)", "Ag": "9 La at 3.15 to 3.64 Å"}, "lowest_mixture_of_other_formulas": [{"formula": "La5IrAg2", "space_group": "Pnma", "share_of_atoms": 0.727, "formation_energy_eV_per_atom": -0.418, "structure_is_by_analogy": true}, {"formula": "La", "share_of_atoms": 0.273}], "energy_above_that_mixture_meV_per_atom": 44}, "structure": {"cell": {"a": 18.709, "b": 4.985, "c": 7.512, "beta": 92.65}, "sites": [["La", "4i", 0.0921, 0, 0.4689], ["La", "4i", 0.1469, 0, 0.9946], ["La", "4i", 0.2867, 0, 0.6679], ["La", "4i", 0.4883, 0, 0.2261], ["Ir", "2a", 0, 0, 0], ["Ag", "4i", 0.3153, 0, 0.2582]], "relaxed_in": "r²SCAN", "before_relaxation": {"source": "a calculated one from the Alexandria database", "space_group": "C2/m", "cell": {"a": 18.662, "b": 5.017, "c": 7.48, "beta": 93.57}, "sites": [["La", "4i", 0.0918, 0, 0.4728], ["La", "4i", 0.1477, 0, 0.997], ["La", "4i", 0.288, 0, 0.6651], ["La", "4i", 0.4908, 0, 0.2273], ["Ir", "2a", 0, 0, 0], ["Ag", "4i", 0.3158, 0, 0.2549]]}}, "notes_on_the_results": {"notes": ["DFT reaches this structure both by itself and after a learned potential has taken the relaxation's first steps. No distortion of lower symmetry was looked for, except any that an order of spins or orbitals brings, so the crystal may be unstable against one.", "The magnetic order is undecided, since the lowest states are too close to rank with confidence. DFT often gives a metal weak moments that the real one lacks, so this one's may not be real."]}, "run_times": {"relaxation_and_ground_state": ["The learned potential PET-MAD, first guess at the structure, which DFT may not use (11 atoms): 12 s on 4 vCPUs (AMD EPYC).", "r²SCAN single point, 3 runs (11 atoms): from 22 s (135 k-points, light settings) to 46 s (30 k-points, spin-polarised) on 4 vCPUs (AMD EPYC), summing to 1.8 min.", "r²SCAN single point, 12 runs (11 atoms): from 18 s (288 k-points) to 1.9 min (288 k-points, spin-polarised) on 16 vCPUs (AMD EPYC), summing to 9.4 min.", "r²SCAN relaxation, 3 runs (11 atoms): from 13 s (48 k-points, 4 steps) to 3.3 min (120 k-points, spin-polarised, 10 steps) on 16 vCPUs (AMD EPYC), summing to 4.4 min.", "r²SCAN single point with band energies (11 atoms, 288 k-points, bands at 225 k-points, spin-polarised): 2.0 min on 16 vCPUs (AMD EPYC).", "r²SCAN single point with density of states (11 atoms, 64 k-points, 512-point k-mesh for the density of states, spin-polarised): 60 s on 16 vCPUs (AMD EPYC).", "r²SCAN+SOC single point with density of states (11 atoms, 64 k-points, 512-point k-mesh for the density of states): 3.6 min on 16 vCPUs (AMD EPYC).", "Together these used 5.6 vCPU-hours."]}}